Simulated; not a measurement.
{"formula": "LaNi2Ir", "space_group": "R-3m", "property": "orbital make-up of the electronic states", "method": {"name": "r²SCAN, with Löwdin's projections of the states", "program": "our DFT code", "known_error": "In our tests on 61 crystals, our DFT code and VASP agreed within 0.05 eV on a centre and 1 point on a share nine times in ten, but another choice of orbitals often changes a share by 10 to 60% of itself, and typically moves a centre by 0.1 eV, or by 0.3 for an early metal's d and 0.7 for a metal's p."}, "notes": ["Our DFT code projects the states on free atoms' orbitals, made orthogonal by Löwdin's method, and our own script averages over energy, so counts and shares are approximate.", "A shell's centre is the mean energy of the middle 80% of its filled states, over all its element's atoms, and its marks are the means around their 10% and 90% points. Its count includes its share of the bonds, so a formally empty shell has one too.", "Energies are from the Fermi level, and states are counted down to −12 eV, or −17 for La 5d. A shell may have gaps between its marks, so its centre is a mean and needn't be a level. Weight in a distant band can pull a mark far out, and the centre too.", "Densities of states are of both spins, and are converged to about 5%, except beside narrow peaks and in dips. Those at the Fermi level are averaged over about 0.1 eV, so beside a steep edge they take in its tail.", "The rest of the states lies in shells that aren't named, such as most elements' outer s, or in no orbital, as between the atoms. Most metals' empty p shells aren't projected on, so their neighbours' counts and shares take in part of that weight.", "The d shell of La is wide enough to take in part of the neighbours' states, so its weight in the filled states and at the Fermi level can be too high.", "The f shell of La is empty in the free atom, so its count is mixed in from other states, and its weight in the filled states and at the Fermi level depends much on the projection.", "These states are calculated without spin–orbit coupling, which would split Ir 5d."], "values": {"filled_shells": {"La 5d": {"electrons_per_atom": 2.1, "centre_eV": -2.87, "lower_mark_eV": -5.4, "upper_mark_eV": -1.0}, "La 4f": {"electrons_per_atom": 0.2, "centre_eV": -2.03, "lower_mark_eV": -4.1, "upper_mark_eV": -0.7}, "Ni 3d": {"electrons_per_atom": 8.8, "centre_eV": -2.1, "lower_mark_eV": -4.0, "upper_mark_eV": -0.8}, "Ir 5d": {"electrons_per_atom": 8.1, "centre_eV": -2.95, "lower_mark_eV": -4.9, "upper_mark_eV": -0.7}}, "states_at_the_fermi_level_per_eV_per_atom": 0.34, "mean_states_per_eV_per_atom_in_ranges_from_the_fermi_level": {"−1.5 to 0 eV": 1.33, "−0.3 to 0 eV": 0.29, "0 to 0.3 eV": 0.75, "0 to 1.5 eV": 0.78}, "shares_at_the_fermi_level_percent": {"Ni 3d": 39, "La 5d": 22, "Ir 5d": 21, "La 4f": 2, "the rest": 16}, "states_at_the_fermi_level_per_eV_per_atom_of_its_element": {"La 5d": 0.3, "La 4f": 0.025, "Ni 3d": 0.27, "Ir 5d": 0.29}}, "structure": {"cell": {"a": 4.217, "c": 14.286}, "sites": [["La", "3a", 0, 0, 0], ["Ni", "6c", 0, 0, 0.1878], ["Ir", "3b", 0, 0, 0.5]], "relaxed_in": "r²SCAN", "starting_structure": "a calculated one from the Alexandria database"}, "ground_state": {"method": "r²SCAN", "program": "our DFT code", "energy_above_hull_meV_per_atom": 46, "magnetic_order": "none"}, "notes_on_the_results": {"notes": ["Within 1.5 eV of the Fermi level the density of states, per eV and atom and averaged over about 0.1 eV, is highest (2.56) at −0.55 eV. It stays above half of that from −0.72 to −0.48 eV. Within 1.5 eV of the Fermi level it is lowest (0.28) at −0.10 eV.", "The remaining notes are on the crystal's structure and ground state.", "Spin–orbit coupling takes the ground state's density of states at the Fermi level from 0.34 to 0.44 per eV per atom."]}, "run_times": {"this_property": ["Our DFT code, r²SCAN single point with density of states (4 atoms, 10×10×10 k-mesh, 19×19×19 k-mesh for the density of states): 30 s on 4 vCPUs (AMD EPYC)."]}}